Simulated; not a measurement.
{"formula": "InGa2Sn3", "space_group": "Pn-3m", "property": "relaxed structure and formation energy", "method": {"name": "r²SCAN", "program": "dft", "known_error": "On alloys and other crystals with few anions or none in our tests, it missed measured formation enthalpies by 0.05 eV per atom and volumes by 1.5% on average. Its competing phases and elements may have used any of our builds. Put on one zero, their energies agreed within 0.13 meV per atom in nine of ten, but about one magnetic run in fifty ended in another state."}, "notes": ["A learned potential took the relaxation's first steps, and DFT finished it. No distortion of lower symmetry was looked for, except any that an order of spins or orbitals brings, so the crystal may be unstable against one.", "The values with spin–orbit coupling rest on a further run, with no atom moved. All the others leave it out.", "The hull is built from a list of measured and predicted phases of these elements, in the same method. Most of those were relaxed by a learned potential and then loosely by DFT, which in a few left the potential's cell as it was.", "The states at the Fermi level are averaged over about 0.1 eV.", "The formation energy is relative to tetragonal In, α-Ga and grey Sn.", "Our list of phases has no other structure of this formula, so none was compared.", "r²SCAN puts grey tin, the reference for Sn, about 0.1 eV per atom too far below white tin, the metal (against the real difference in Mehl et al., arXiv:2010.07168). So a metal's formation energy can be about 0.1 eV too high for each Sn atom, as our fit to measured intermetallics also finds, with a wide scatter. That changes its energy above the hull only where elemental Sn is a competing phase."], "caution": "Some of these results are doubtful; see the notes after them.", "structure": {"origin_choice": 2, "cell": {"a": 6.819}, "sites": [["In", "2a", 0.25, 0.25, 0.25], ["Ga", "4b", 0, 0, 0], ["Sn", "6d", 0.25, 0.75, 0.75]], "relaxed_in": "r²SCAN", "before_relaxation": {"source": "a calculated one from the Alexandria database", "space_group": "Pn-3m", "origin_choice": 2, "cell": {"a": 6.881}, "sites": [["In", "2a", 0.25, 0.25, 0.25], ["Ga", "4b", 0, 0, 0], ["Sn", "6d", 0.25, 0.75, 0.75]]}}, "values": {"formation_energy_eV_per_atom": 0.162, "energy_above_hull_meV_per_atom": 162, "cohesive_energy_eV_per_atom": 2.81, "band_gap_eV": 0.0, "states_at_fermi_level_per_eV_per_atom": 0.49, "unenhanced_sommerfeld_coefficient_mJ_per_K2_per_mol_of_atoms": 1.16, "density_g_per_cm3": 6.39, "volume_Å3_per_atom": 26.42, "magnetic_order": "none", "formation_energy_with_spin_orbit_eV_per_atom": 0.165, "band_gap_with_spin_orbit_eV": 0.0, "states_at_fermi_level_with_spin_orbit_per_eV_per_atom": 0.49, "dimensions_of_bonding": 3, "is_polar": false, "nearest_neighbours_Å": {"Ga–Sn": 2.95, "In–Ga": 2.95}, "neighbours": {"In": "4 Ga at 2.95 Å and 6 Sn at 3.41 Å", "Ga": "2 In at 2.95 Å and 6 Sn at 2.95 Å", "Sn": "4 Ga at 2.95 Å, 2 In at 3.41 Å and 4 Sn at 3.41 Å"}, "lowest_mixture_of_other_formulas": [{"formula": "Sn", "share_of_atoms": 0.5}, {"formula": "Ga", "share_of_atoms": 0.333}, {"formula": "In", "share_of_atoms": 0.167}], "energy_above_that_mixture_meV_per_atom": 162}, "notes_on_the_results": {"notes": ["In a separate calculation of its elastic constants at 0 K, a strain lowered the structure's energy, so it came out mechanically unstable. These values are for it undistorted.", "No moments survive from a start with parallel spins."]}, "run_times": {"relaxation_and_ground_state": ["The learned potential PET-MAD, first guess at the structure, which DFT may not use (12 atoms): 9 s on 4 vCPUs (AMD EPYC).", "r²SCAN single point, 4 runs (12 atoms): from 7 s (5×5×5 k-mesh, spin-polarised, light settings) to 15 s (32 k-points, spin-polarised) on 4 vCPUs, summing to 43 s.", "r²SCAN relaxation (12 atoms, 128 k-points, 4 steps): 12 s on 4 vCPUs (Intel Xeon).", "r²SCAN single point with band energies (12 atoms, 128 k-points, bands at 48 k-points): 12 s on 4 vCPUs (AMD EPYC).", "r²SCAN single point with density of states (12 atoms, 54 k-points, 432-point k-mesh for the density of states): 11 s on 4 vCPUs (Intel Xeon).", "r²SCAN+SOC single point with density of states (12 atoms, 54 k-points, 432-point k-mesh for the density of states): 9 s on 16 vCPUs (AMD EPYC).", "Together these used 8.2 vCPU-minutes."]}}